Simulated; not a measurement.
{"series": "Wet etching by HF, with 6 further water molecules: Si–CH₃, with OH or F on the centre", "what_changes": "the number of F groups on the centre", "about": "These values are gathered from the members' own records, and the series may have further members that aren't given here. A pair of members is compared in the methods that have both. The methods disagree on it if two put it in opposite orders, each by more than any stated margin, and it's otherwise too close to tell if one is within that margin. Signs are counted likewise. A percentage is null where the mean size is within the margin. Agreement between methods doesn't show that they're right.", "quantities": [{"quantity": "the free-energy barrier at 25 °C, in kJ/mol, as the largest rise from the separate reactants, their complex or an intermediate", "methods_and_checks": ["Each cluster is a free molecule, whose name gives the bond that breaks after a dash, or as atoms 1 and 2 of its SMILES, and one step's rate isn't a film's etch rate. The functionals' values are def2-TZVPD single points by PySCF 2.15.1, in SMD water unless another continuum is named, on B3LYP-D4's structures, which a learned potential proposed, and with B3LYP-D4's vibrations. Any CCSD(T) is Psi4 1.11's DLPNO, with MP2's correction to the basis limit and ωB97M-V's solvation. The separate reactants are the cluster alone, and the etchant with its waters, each at 1 mol/L but for water, which is pure. Every method's barrier is along the path whose top is the lowest found by ωB97M-V, though it may start from a minimum beside that path, and every method's highest free energy is on that same path, which needn't be the lowest by the other methods. These calculations missed their check against measurements. ωB97M-V's barriers are 13 kJ/mol (17%) off on average for molecules in water, and order 49 of 53 clearly different pairs rightly, but its differences are about as far off as the measured ones are large. Against films' etch rates it's 27 kJ/mol (30%) off for Si, Ge and their compounds, and 44 (54%) too low for metals' oxides. It orders only 24 of 35 clear pairs of films rightly, and wrongly makes nitride faster than silica in dilute HF, and Ge slower than Si in H₂O₂."], "members": [{"member": "Si(OH)₃–CH₃", "note": "Associative.", "ωB97M-V": 164.5, "PBE0-D3(BJ)": 168.1, "r²SCAN-D4": 150.5, "LC-ωPBE-D3(BJ)": 174.3, "ωB97M-V in C-PCM": 174.3}, {"member": "SiF₃–CH₃", "note": "Associative.", "ωB97M-V": 140.1, "PBE0-D3(BJ)": 151.5, "r²SCAN-D4": 128.7, "LC-ωPBE-D3(BJ)": 150.1, "ωB97M-V in C-PCM": 156.0}], "agreement": {"margin": 4.0, "all methods": {"on_each_member's_sign": {"agree": 2, "disagree": 0}, "on_each_pair's_order": {"agree": 1, "disagree": 0}}, "PBE0-D3(BJ) against ωB97M-V": {"on_each_member's_sign": {"agree": 2, "disagree": 0}, "on_each_pair's_order": {"agree": 1, "disagree": 0}, "mean_difference": 7.5, "mean_absolute_difference_as_percent_of_the_mean_size": 4.9, "mean_absolute_difference_in_changes_between_members_as_percent_of_their_mean_size": 32.0}, "r²SCAN-D4 against ωB97M-V": {"on_each_member's_sign": {"agree": 2, "disagree": 0}, "on_each_pair's_order": {"agree": 1, "disagree": 0}, "mean_difference": -12.7, "mean_absolute_difference_as_percent_of_the_mean_size": 8.3, "mean_absolute_difference_in_changes_between_members_as_percent_of_their_mean_size": 10.7}, "LC-ωPBE-D3(BJ) against ωB97M-V": {"on_each_member's_sign": {"agree": 2, "disagree": 0}, "on_each_pair's_order": {"agree": 1, "disagree": 0}, "mean_difference": 9.9, "mean_absolute_difference_as_percent_of_the_mean_size": 6.5, "mean_absolute_difference_in_changes_between_members_as_percent_of_their_mean_size": 0.8}, "ωB97M-V in C-PCM against ωB97M-V": {"on_each_member's_sign": {"agree": 2, "disagree": 0}, "on_each_pair's_order": {"agree": 1, "disagree": 0}, "mean_difference": 12.9, "mean_absolute_difference_as_percent_of_the_mean_size": 8.4, "mean_absolute_difference_in_changes_between_members_as_percent_of_their_mean_size": 25.0}}}, {"quantity": "the path's highest free energy above the separate reactants at 25 °C, in kJ/mol", "methods_and_checks": ["Each cluster is a free molecule, whose name gives the bond that breaks after a dash, or as atoms 1 and 2 of its SMILES, and one step's rate isn't a film's etch rate. The functionals' values are def2-TZVPD single points by PySCF 2.15.1, in SMD water unless another continuum is named, on B3LYP-D4's structures, which a learned potential proposed, and with B3LYP-D4's vibrations. Any CCSD(T) is Psi4 1.11's DLPNO, with MP2's correction to the basis limit and ωB97M-V's solvation. The separate reactants are the cluster alone, and the etchant with its waters, each at 1 mol/L but for water, which is pure. Every method's barrier is along the path whose top is the lowest found by ωB97M-V, though it may start from a minimum beside that path, and every method's highest free energy is on that same path, which needn't be the lowest by the other methods. These calculations missed their check against measurements. ωB97M-V's barriers are 13 kJ/mol (17%) off on average for molecules in water, and order 49 of 53 clearly different pairs rightly, but its differences are about as far off as the measured ones are large. Against films' etch rates it's 27 kJ/mol (30%) off for Si, Ge and their compounds, and 44 (54%) too low for metals' oxides. It orders only 24 of 35 clear pairs of films rightly, and wrongly makes nitride faster than silica in dilute HF, and Ge slower than Si in H₂O₂."], "members": [{"member": "Si(OH)₃–CH₃", "ωB97M-V": 164.5, "PBE0-D3(BJ)": 168.1, "r²SCAN-D4": 150.5, "LC-ωPBE-D3(BJ)": 174.3, "ωB97M-V in C-PCM": 174.3}, {"member": "SiF₃–CH₃", "ωB97M-V": 140.1, "PBE0-D3(BJ)": 151.5, "r²SCAN-D4": 128.7, "LC-ωPBE-D3(BJ)": 150.1, "ωB97M-V in C-PCM": 156.0}], "agreement": {"margin": 4.0, "all methods": {"on_each_member's_sign": {"agree": 2, "disagree": 0}, "on_each_pair's_order": {"agree": 1, "disagree": 0}}, "PBE0-D3(BJ) against ωB97M-V": {"on_each_member's_sign": {"agree": 2, "disagree": 0}, "on_each_pair's_order": {"agree": 1, "disagree": 0}, "mean_difference": 7.5, "mean_absolute_difference_as_percent_of_the_mean_size": 4.9, "mean_absolute_difference_in_changes_between_members_as_percent_of_their_mean_size": 32.0}, "r²SCAN-D4 against ωB97M-V": {"on_each_member's_sign": {"agree": 2, "disagree": 0}, "on_each_pair's_order": {"agree": 1, "disagree": 0}, "mean_difference": -12.7, "mean_absolute_difference_as_percent_of_the_mean_size": 8.3, "mean_absolute_difference_in_changes_between_members_as_percent_of_their_mean_size": 10.7}, "LC-ωPBE-D3(BJ) against ωB97M-V": {"on_each_member's_sign": {"agree": 2, "disagree": 0}, "on_each_pair's_order": {"agree": 1, "disagree": 0}, "mean_difference": 9.9, "mean_absolute_difference_as_percent_of_the_mean_size": 6.5, "mean_absolute_difference_in_changes_between_members_as_percent_of_their_mean_size": 0.8}, "ωB97M-V in C-PCM against ωB97M-V": {"on_each_member's_sign": {"agree": 2, "disagree": 0}, "on_each_pair's_order": {"agree": 1, "disagree": 0}, "mean_difference": 12.9, "mean_absolute_difference_as_percent_of_the_mean_size": 8.4, "mean_absolute_difference_in_changes_between_members_as_percent_of_their_mean_size": 25.0}}}, {"quantity": "the free energy of the whole reaction with the neutral reagent, between separate molecules with no explicit water at 25 °C, in kJ/mol", "methods_and_checks": ["Each cluster is a free molecule, whose name gives the bond that breaks after a dash, or as atoms 1 and 2 of its SMILES, and one step's rate isn't a film's etch rate. The functionals' values are def2-TZVPD single points by PySCF 2.15.1, in SMD water unless another continuum is named, on B3LYP-D4's structures, which a learned potential proposed, and with B3LYP-D4's vibrations. Any CCSD(T) is Psi4 1.11's DLPNO, with MP2's correction to the basis limit and ωB97M-V's solvation. The separate reactants are the cluster alone, and the etchant with its waters, each at 1 mol/L but for water, which is pure.", "Against eight measured equilibria, ωB97M-V's net reactions are 28 kJ/mol (109%) too favourable for the four in which HF replaces a borate's OH, and 6 (47%) off on average for the rest.", "Against the NBS tables (Wagman et al., J. Phys. Chem. Ref. Data 11, Suppl. 2, 1982), ωB97M-V in SMD hydrates a lone HF 14 kJ/mol (43%) too weakly, and a water 4 kJ/mol (16%) too strongly, which by itself makes the side with HF too high."], "members": [{"member": "Si(OH)₃–CH₃", "ωB97M-V": -133.4, "PBE0-D3(BJ)": -126.5, "r²SCAN-D4": -139.9, "LC-ωPBE-D3(BJ)": -127.5, "CCSD(T)": -135.2, "ωB97M-V in C-PCM": -139.3}, {"member": "SiF₃–CH₃", "ωB97M-V": -93.1, "PBE0-D3(BJ)": -87.0, "r²SCAN-D4": -101.4, "LC-ωPBE-D3(BJ)": -85.7, "CCSD(T)": -99.3, "ωB97M-V in C-PCM": -100.1}], "agreement": {"margin": 4.0, "all methods": {"on_each_member's_sign": {"agree": 2, "disagree": 0}, "on_each_pair's_order": {"agree": 1, "disagree": 0}}, "PBE0-D3(BJ) against ωB97M-V": {"on_each_member's_sign": {"agree": 2, "disagree": 0}, "on_each_pair's_order": {"agree": 1, "disagree": 0}, "mean_difference": 6.5, "mean_absolute_difference_as_percent_of_the_mean_size": 5.7, "mean_absolute_difference_in_changes_between_members_as_percent_of_their_mean_size": 2.0}, "r²SCAN-D4 against ωB97M-V": {"on_each_member's_sign": {"agree": 2, "disagree": 0}, "on_each_pair's_order": {"agree": 1, "disagree": 0}, "mean_difference": -7.4, "mean_absolute_difference_as_percent_of_the_mean_size": 6.5, "mean_absolute_difference_in_changes_between_members_as_percent_of_their_mean_size": 4.5}, "LC-ωPBE-D3(BJ) against ωB97M-V": {"on_each_member's_sign": {"agree": 2, "disagree": 0}, "on_each_pair's_order": {"agree": 1, "disagree": 0}, "mean_difference": 6.65, "mean_absolute_difference_as_percent_of_the_mean_size": 5.9, "mean_absolute_difference_in_changes_between_members_as_percent_of_their_mean_size": 3.7}, "CCSD(T) against ωB97M-V": {"on_each_member's_sign": {"agree": 2, "disagree": 0}, "on_each_pair's_order": {"agree": 1, "disagree": 0}, "mean_difference": -4.0, "mean_absolute_difference_as_percent_of_the_mean_size": 3.5, "mean_absolute_difference_in_changes_between_members_as_percent_of_their_mean_size": 10.9}, "ωB97M-V in C-PCM against ωB97M-V": {"on_each_member's_sign": {"agree": 2, "disagree": 0}, "on_each_pair's_order": {"agree": 1, "disagree": 0}, "mean_difference": -6.45, "mean_absolute_difference_as_percent_of_the_mean_size": 5.7, "mean_absolute_difference_in_changes_between_members_as_percent_of_their_mean_size": 2.7}}}]}